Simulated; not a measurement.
{"formula": "ScMn2", "space_group": "P6_3/mmc", "property": "relaxed structure and ground state", "method": {"name": "vdW-DF-cx", "program": "VASP 6.6.1", "in_general": "The crystal is relaxed with density functional theory in VASP, a plane-wave PAW code, using vdW-DF-cx, a nonlocal van der Waals functional, with spin. DFT starts from a learned potential's guess (PET-MAD or PET-OMat) where that lies near the starting structure, and from the starting structure too where the guess goes far. A few collinear magnetic orders are tried wherever a moment survives, and the relaxation keeps the starting symmetry unless such an order lowers it. All this is at 0 K, for perfectly ordered crystals, without zero-point energy, spin–orbit coupling or a Hubbard U. VASP gives the energies, forces and stresses, and our own optimiser moves the atoms and the cell, with the stress corrected for the finite cutoff.", "caveats": ["This functional's exchange is a GGA's, which makes a magnetic insulator's gap far too narrow, or closes it. In our test rev-vdW-DF2 gave NiCl₂ 1.0 eV, where HSE06 gave 4.2."]}, "notes": ["This functional's exchange is a GGA's, which makes a magnetic insulator's gap far too narrow, or closes it. In our test rev-vdW-DF2 gave NiCl₂ 1.0 eV, where HSE06 gave 4.2."], "structure": {"cell": {"a": 4.825, "c": 8.001}, "sites": [["Sc", "4f", "1/3", "2/3", 0.0635], ["Mn", "2a", 0, 0, 0], ["Mn", "6h", 0.829, 0.658, 0.25]], "relaxed_in": "vdW-DF-cx", "starting_structure": "a calculated one from the Materials Project", "before_relaxation": {"space_group": "P6_3/mmc", "cell": {"a": 5.342, "c": 8.235}, "sites": [["Sc", "4f", "1/3", "2/3", 0.0659], ["Mn", "2a", 0, 0, 0], ["Mn", "6h", 0.829, 0.658, 0.25]]}}, "values": {"volume_Å3_per_atom": 13.44, "density_g_per_cm3": 6.38, "formation_energy_eV_per_atom": -0.188, "band_gap_eV": 0.0, "magnetic_order": "antiferromagnetic", "net_spin_moment_μB_per_formula_unit": 0.0, "largest_atomic_spin_moment_μB": 1.03}, "notes_on_the_results": {"notes": ["Relaxed ScMn₂: space group P6_3/mmc, 12 atoms in the primitive cell, 13.44 Å³ per atom, 6.38 g/cm³", "Neighbours: Sc has 12 Mn (3 at 2.83, 6 at 2.84 and 3 at 2.85 Å) and 4 Sc (3 at 2.97 and 1 at 2.98 Å). Mn1 has 6 Mn at 2.46 Å and 6 Sc at 2.83 Å [icosahedron]. Mn2 has 6 Mn (2 at 2.35, 2 at 2.46 and 2 at 2.47 Å) and 6 Sc (4 at 2.84 and 2 at 2.85 Å) [icosahedron].", "DFT ends in this structure both from the starting structure and from a learned potential's guess.", "Formation energy: −0.188 eV per atom, from hcp Sc (space group P6_3/mmc) and antiferromagnetic fcc Mn (space group Fm-3m, not its usual form).", "Magnetism: antiferromagnetic, with no net moment. Spins are opposed in all of the Mn1–Mn1 pairs at 4.00 Å and in none at 4.82 Å. The spins form alternating (001) layers, 4.0 Å apart. The moments within atomic spheres, whose radii are about 0.4 of each atom's shortest bond and so grow with it, are Sc ±0.04, Mn1 ±1.03 μB.", "This is the lowest state found from 37 collinear starts. On the structure relaxed from parallel spins, rougher runs with fewer k-points give the states these energies in meV per magnetic atom, by the share of pairs that are opposed: this order (all of Mn1–Mn1 at 3.97 Å), −6.0; half of Mn1–Mn2 at 2.45 Å and all of Mn1–Mn1 at 3.97 Å (0.4 to 0.9 μB on only half of the Mn), −5.0; no moments, 0. With each relaxed and with the full k-points, this state lies 5.2 meV per magnetic atom below the state without moments. The list leaves out further states, from +1.5 up. The atoms that count as magnetic here are 1/4 of the Mn.", "Band gap (vdW-DF-cx): none, so it is a metal. The density of states at the Fermi level, averaged over about 0.1 eV, is 1.20 per eV per atom."]}, "run_times": {"this_calculation": ["VASP, vdW-DF-cx single point, 38 runs (12 atoms): from 1.9 min (192 k-points, light settings) to 48 min (144 k-points, spin-polarised, light settings) on 16 vCPUs, summing to 5.9 h.", "VASP, vdW-DF-cx single point, 6 runs (24 atoms, spin-polarised, light settings): from 20 min to 3.6 h (both of those: 96 k-points) on 32 vCPUs, summing to 8.9 h.", "The learned potential PET-OMat, finite-difference Hessian to precondition DFT's relaxation, 10 runs: from 7 s to 13 s (both of those: 12 atoms) on 4 vCPUs, summing to 1.8 min.", "VASP, vdW-DF-cx relaxation, 7 runs (12 atoms): from 3.6 min (75 k-points, 3 steps) to 29 min (144 k-points, spin-polarised, 7 steps) on 16 vCPUs, summing to 2.0 h.", "VASP, vdW-DF-cx relaxation, 3 runs (24 atoms, spin-polarised): from 1.9 h (60 k-points, 8 steps) to 6.3 h (54 k-points, 12 steps) on 32 vCPUs, summing to 14 h.", "VASP, vdW-DF-cx relaxation, with its SCF unconverged (24 atoms, 54 k-points, spin-polarised): 4.1 h on 32 vCPUs (AMD EPYC).", "VASP, check of an input that wasn't run, unfinished: 2 s on 32 vCPUs (Intel Xeon).", "VASP, vdW-DF-cx single point with band energies (12 atoms, 320 k-points, bands at 125 k-points, spin-polarised): 20 min on 16 vCPUs (Intel Xeon).", "Together these used 1000 vCPU-hours."]}}